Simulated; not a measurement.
{"formula": "Mn3O4", "space_group": "C2/m", "property": "orbital make-up of the electronic states", "method": {"name": "r²SCAN+U (U = 1.7 eV on Mn), with Löwdin's projections of the states", "program": "our DFT code", "known_error": "In our tests on eleven compounds of Cr to Ni, VASP's U, which acts on other orbitals than our DFT code's, gave the d states 1 to 9 points more of the valence edge, in one made the lowest empty state another band's, and moved the d states' centre up by up to 0.4 eV and the anion's p down by up to 0.6 in the five where those were compared, while another choice of orbitals often changes a share by 10 to 60% of itself."}, "notes": ["Our DFT code projects the states on free atoms' orbitals, made orthogonal by Löwdin's method, and our own script averages over energy, so counts and shares are approximate.", "A shell's centre is the mean energy of the middle 80% of its filled states, over all its element's atoms, and its marks are the means around their 10% and 90% points. Its count includes its share of the bonds, so a formally empty shell has one too.", "What a shell has below the lowest energy that is counted, as in the 2s bands of N, O and F, is left out, so its count can be short.", "Energies are from the valence-band top, and states are counted down to −12 eV. A shell may have gaps between its marks, so its centre is a mean and needn't be a level. Weight in a distant band can pull a mark far out, and the centre too.", "The U lowers the filled states of the shell that it acts on and raises the empty ones, so these figures depend on its size.", "The shares of the highest filled and the lowest empty state are means over any states that are degenerate with them. Those within 0.3 eV can differ, since a flatter band nearby can outweigh that state.", "The rest of the states lies in shells that aren't named, such as most elements' outer s, or in no orbital, as between the atoms. Most metals' empty p shells aren't projected on, so their neighbours' counts and shares take in part of that weight.", "The remaining notes are on the crystal's structure and ground state.", "In our tests on oxides, the gap in r²SCAN with a U missed measured ones by 0.5 eV on average, and was about as often too wide as too narrow.", "r²SCAN+U can choose the wrong magnetic order, or give one to a crystal that really has none."], "caution": "The crystal's structure or ground state is in some doubt; see the notes after the results.", "structure": {"cell": {"a": 10.363, "b": 6.081, "c": 6.094, "beta": 125.53}, "sites": [["Mn", "2a", 0, 0, 0], ["Mn", "2c", 0, 0, 0.5], ["Mn", "4e", 0.25, 0.25, 0], ["Mn", "4i", 0.38, 0, 0.6237], ["O", "4i", 0.2226, 0, 0.7152], ["O", "4i", 0.2647, 0, 0.2121], ["O", "8j", 0.018, 0.2203, 0.7874]], "relaxed_in": "r²SCAN+U (U = 1.7 eV on Mn)", "starting_structure": "a guess, made by putting other elements into another crystal's structure, and relaxing or resizing it with learned potentials"}, "values": {"filled_shells": {"Mn 3d": {"electrons_per_atom": 5.0, "centre_eV": -3.64, "lower_mark_eV": -6.2, "upper_mark_eV": -1.1}, "O 2p": {"electrons_per_atom": 5.1, "centre_eV": -4.17, "lower_mark_eV": -6.3, "upper_mark_eV": -1.5}}, "shares_within_0.3_eV_of_the_valence_band_top_percent": {"O 2p": 51, "Mn 3d": 46, "the rest": 3}, "shares_within_0.3_eV_of_the_conduction_band_bottom_percent": {"Mn 3d": 58, "O 2p": 33, "the rest": 8}, "shares_of_the_highest_filled_state_percent": {"O 2p": 51, "Mn 3d": 46, "the rest": 3}, "shares_of_the_lowest_empty_state_percent": {"Mn 3d": 57, "O 2p": 28, "the rest": 15}}, "ground_state": {"method": "r²SCAN+U", "program": "our DFT code", "energy_above_hull_meV_per_atom": 27, "magnetic_order": "ferrimagnetic"}, "notes_on_the_results": {"notes": ["The remaining notes are on the crystal's structure and ground state.", "The crystal lies 27 meV per atom above another structure of this formula, a measured one (COD 9001963) in space group I4_1/amd.", "The electrons with a U may settle in several states, and this is the lowest that a search found in this cell."]}, "run_times": {"this_property": ["Our DFT code, r²SCAN+U single point with density of states (14 atoms, 7×7×7 k-mesh, 13×13×13 k-mesh for the density of states, spin-polarised): 4.8 min on 16 vCPUs (Intel Xeon)."]}}